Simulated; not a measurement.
{"material": "amorphous Sb₅₅Sn₇Se₃₈", "nominal_atomic_percent": {"Sb": 55.0, "Se": 38.0, "Sn": 7.0}, "how_its_cells_were_made": "A learned potential (a NEP) cooled 6 melts of about 100 atoms (starting temperature 1200 K) at 0.7 to 2.1 K/ps, under 0.3 GPa, and another, PET-MAD, annealed them. VASP, in r²SCAN+rVV10 without spin, then relaxed each glass's atoms and volume at 0 K. The melts were cooled under a load, which was chosen to bring six trial glasses near their measured densities. So fast a quench leaves more disorder than a real glass has, and the composition may really crystallise or unmix.", "cell": "Number 2 of 6. One cell's values scatter about the glass's.", "atoms_in_the_cell": {"Sb": 56, "Se": 39, "Sn": 7}, "structure": {"method": "A learned potential's quench, last relaxed in r²SCAN+rVV10 by our DFT code.", "cubic_cell_side_angstrom": 14.61, "positions_angstrom": {"Sb": [[1.88, 9.55, 13.18], [7.12, 11.96, 2.39], [3.54, 14.23, 2.87], [11.83, 1.69, 7.92], [13.5, 11.48, 9.87], [0.48, 2.78, 13.53], [0.53, 5.99, 14.57], [0.2, 2.25, 3.6], [7.68, 9.11, 2.09], [9.31, 12.06, 5.47], [6.92, 11.86, 10.99], [6.46, 9.38, 5.39], [13.95, 5.31, 6.22], [8.46, 13.01, 13.11], [2.18, 10.41, 5.87], [9.73, 4.77, 9.85], [7.63, 3.26, 13.02], [5.84, 10.37, 8.06], [13.94, 9.29, 11.7], [12.52, 3.97, 9.62], [2.88, 8.14, 2.9], [8.13, 13.09, 7.93], [8.11, 2.22, 10.4], [9.68, 5.35, 12.66], [9.72, 1.9, 14.57], [11.55, 7.63, 1.62], [4.72, 8.24, 9.6], [1.04, 2.46, 8.41], [11.73, 3.84, 13.95], [8.55, 3.39, 2.15], [5.11, 11.53, 0.3], [2.66, 11.52, 1.83], [12.78, 2.15, 11.85], [12.36, 7.75, 6.04], [13.62, 8.46, 3.52], [14.44, 13.69, 4.97], [6.68, 7.84, 13.28], [5.03, 10.06, 12.36], [3.5, 12.12, 7.82], [14.39, 5.36, 3.35], [4.01, 4.5, 13.6], [10.72, 13.41, 9.18], [5.42, 4.28, 7.04], [14.58, 0.15, 0.26], [2.72, 5.22, 6.56], [12.34, 13.28, 13.48], [4.91, 1.6, 10.15], [5.56, 5.49, 2.55], [9.93, 0.33, 11.51], [9.93, 6.56, 4.92], [4.45, 14.08, 13.85], [12.1, 3.18, 5.49], [5.29, 1.34, 7.31], [8.16, 1.19, 6.9], [4.58, 13.45, 11.01], [6.76, 6.16, 9.03]], "Se": [[10.09, 9.24, 3.1], [2.49, 13.93, 5.18], [11.35, 13.7, 5.35], [2.81, 2.53, 12.36], [6.91, 0.26, 14.1], [10.0, 4.37, 6.35], [6.82, 4.16, 4.83], [11.07, 7.48, 9.41], [4.59, 7.67, 1.01], [13.34, 6.32, 12.81], [2.22, 1.77, 2.02], [7.79, 5.79, 1.24], [1.66, 12.02, 14.03], [14.55, 12.8, 2.51], [2.98, 4.78, 9.13], [4.82, 7.45, 4.82], [2.42, 0.62, 9.52], [7.97, 7.4, 7.08], [0.12, 7.74, 9.61], [6.01, 2.73, 1.58], [14.18, 13.29, 11.59], [14.42, 11.33, 6.25], [10.5, 13.01, 1.62], [14.06, 0.38, 7.89], [5.22, 11.47, 4.12], [2.43, 6.41, 12.7], [7.72, 0.29, 4.45], [12.65, 10.82, 14.31], [13.0, 1.61, 1.74], [11.15, 5.35, 2.85], [5.63, 5.25, 11.78], [2.41, 5.51, 3.17], [0.69, 8.54, 0.79], [7.96, 8.11, 11.03], [2.07, 11.07, 9.78], [2.21, 2.69, 6.03], [10.82, 10.28, 6.6], [8.53, 9.49, 14.29], [10.92, 11.28, 10.71]], "Sn": [[2.17, 8.85, 8.39], [9.31, 9.45, 8.67], [12.35, 11.25, 2.35], [10.6, 8.14, 12.0], [5.51, 1.85, 4.08], [10.54, 0.55, 3.19], [0.68, 5.28, 10.81]]}}, "density": {"method": "The volume that VASP's r²SCAN+rVV10 gave after the learned potential's quench.", "known_error": "It was about 4% under the measured density in 32 chalcogenide glasses and films.", "g_per_cm3": 5.71}, "thermal_conductivity": {"method": "Calculated by the harmonic theory of Allen and Feldman, in r²SCAN+rVV10 without spin, by our plane-wave PAW DFT code. That relaxed the cell's atoms again at its volume, to 0.003 eV/Å, and found its force constants by perturbation theory, at 300 eV and Γ. They were interpolated to 4×4×4 wavevectors. The long-ranged forces of the Born charges are left out in this cell, where the filled and empty levels at that k-point, which may be a defect's, lie within 0.5 eV, and the levels there are smeared by 0.05 eV. A mode's diffusivity sums its couplings to the others by the heat flux, and we gave that sum's delta function a Gaussian's standard deviation of 0.31 meV, which is four spacings of the lower half of the modes. The modes have Bose–Einstein statistics, and the structure is frozen at every temperature. Anharmonicity, the long free paths of sound waves, any electrons' heat and a film's interfaces are left out.", "known_error": "It usually reads low, and it failed its check on changes. For about 35 chalcogenide glasses and films at room temperature, it gave a median of about 0.75 of the measured value, and 0.6 to 1.15 for eight in ten. Most bulk selenides read about 0.7, as did Ge₂Sb₂Te₅, the best-measured film, while one laboratory's films and two Te-rich glasses mostly read high. It followed the changes among bulk Ge–Ga–Se glasses, but among like tellurides it did worse than assuming none. Other temperatures are unchecked, and many such glasses soften or crystallise below 600 K.", "at_300_k_w_per_m_k": 0.172, "along_x_y_and_z_at_300_k_w_per_m_k": [0.174, 0.166, 0.175], "by_temperature_w_per_m_k": {"100 K": 0.16, "150 K": 0.167, "200 K": 0.17, "250 K": 0.171, "300 K": 0.172, "400 K": 0.173, "500 K": 0.173, "600 K": 0.173}}, "notes_on_the_results": {"remarks": ["3 of the 6 melts showed Bragg peaks at first, and ended amorphous only when cooled again, faster."]}, "run_times": ["r²SCAN+rVV10 relaxation, perturbation theory and Allen–Feldman sums in our DFT code (102 atoms): 956 s on 16 vCPUs (AMD EPYC)."]}